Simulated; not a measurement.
{"formula": "YSc2MgN", "space_group": "P4/mmm", "property": "magnetic ground state among collinear orders", "method": {"name": "r²SCAN", "program": "dft", "known_error": "On metals with no moment on V to Ni or in an f shell in our tests, it told rightly whether a magnet has a net moment or is an antiferromagnet in 4 of 7, gave moments to 7 of 18 that have no magnetic order, and made weak magnets' moments several times too large. Its competing phases and elements may have used any of our builds. Put on one zero, their energies agreed within 0.13 meV per atom in nine of ten, but about one magnetic run in fifty ended in another state."}, "notes": ["The moments are spins alone, and a site's is that within a sphere whose radius is about 0.4 of its atom's shortest bond."], "structure": {"cell": {"a": 4.532, "c": 4.863}, "sites": [["Y", "1a", 0, 0, 0], ["Sc", "2e", 0, 0.5, 0.5], ["Mg", "1c", 0.5, 0.5, 0], ["N", "1b", 0, 0, 0.5]], "relaxed_in": "r²SCAN", "starting_structure": "a calculated one from the Alexandria database"}, "values": {"magnetic_order": "ferromagnetic", "kind_of_order_is_decided_in_this_method": false, "net_moment_μB_per_formula_unit": 0.33, "magnetisation_T": 0.038, "site_moments_μB": {"Sc": 0.05, "Mg": 0.04}, "spin_polarisation_at_fermi_level_percent": -39}, "ground_state": {"method": "r²SCAN", "program": "dft", "energy_above_hull_meV_per_atom": 67}, "notes_on_the_results": {"notes": ["The polarisation is averaged over about 0.1 eV, and is negative since it favours the minority spin.", "The magnetic order is undecided, since a rougher run with opposed spins, which are slight within the atomic spheres, ended near or below parallel spins and wasn't followed up. The values are for the lowest of the other states. The pairs that N bridges at over 140° are Sc–N–Sc at 4.53 Å (180°); and Y–N–Y at 4.86 Å (180°). DFT often gives a metal weak moments that the real one lacks, so this one's may not be real.", "No state is clearly lower than this one, of those found from seven collinear starts. One rougher run, whose opposed spins are slight within the atomic spheres, ended 1.3 meV per Y or Sc atom above parallel spins, and isn't counted among the other states."]}}